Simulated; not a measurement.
{"formula": "YCr4Al8", "space_group": "I4/mmm", "property": "surface energy and work function", "of": {"face": "(1 1 0)", "terminations": ["2 Cr, with 2 Al at 0.96 Å beneath it as cut", "2 Al, with 2 Al at 0.78 Å and YCr2 at 2.22 Å beneath it as cut"]}, "method": {"name": "r²SCAN on a slab", "program": "dft", "known_error": "In our r²SCAN tests on four faces of Fe and Ni, work functions were 0.25 to 1.0 eV too low, and Fe's mean surface energy matched measurement; other magnets' are untested."}, "notes": ["The slab was started in the crystal's magnetic order, and no other was tried at the face.", "The surface stress is rough: in our test on one face of a metal, it went from 0.8 to 1.9 N/m with the mesh and the thickness.", "The moments are sizes, for each element's outermost atoms, however deep those lie. Each is within a sphere whose radius is about 0.4 of its atom's shortest bond, so a change in that bond at the face changes the value by that alone.", "The cut breaks 30.2 Al–Al (2.73 to 3.23 Å), 24.2 Cr–Al (2.61 to 2.75 Å) and 6.0 Y–Cr (3.44 Å) bonds per nm², for the two new faces together.", "The slab's two sides differ, so its energy and stress are their means, and any pair of numbers is in the order of the terminations.", "The slab is bare and stoichiometric. A learned potential (PET-OMat) chose its cut and starting positions, from which r²SCAN relaxed it, with its middle held. A reconstruction may have been missed, and no other thickness was tried.", "The remaining notes are on the crystal's structure and ground state.", "r²SCAN can give a metal moments that are too large, or that the real one lacks, and can choose the wrong order."], "structure": {"cell": {"a": 9.014, "c": 5.191}, "sites": [["Y", "2a", 0, 0, 0], ["Cr", "8f", 0.25, 0.25, 0.25], ["Al", "8i", 0.3487, 0, 0], ["Al", "8j", 0.2742, 0.5, 0]], "relaxed_in": "r²SCAN", "starting_structure": "a calculated one from the Materials Project", "slab": {"atoms": 52, "thickness_A": 12.7, "surface_cell": {"a": 5.19, "b": 12.75, "gamma": 90.0}}}, "values": {"mean_surface_energy_J_per_m2": 1.77, "work_function_eV": [4.08, 4.55], "mean_tensile_surface_stress_averaged_over_directions_N_per_m": 1.2, "outer_atoms_move_out_from_slab_middle_A": [{"Cr": -0.09}, {"Al": -0.02}], "moment_within_spheres_of_topmost_atoms_μB": [{"Cr": 3.4}, {"Cr": 2.84}], "their_moment_within_spheres_in_the_crystal_μB": [{"Cr": 2.89}, {"Cr": 2.89}]}, "ground_state": {"method": "r²SCAN", "program": "dft", "energy_above_hull_meV_per_atom": 0, "magnetic_order": "antiferromagnetic"}, "notes_on_the_results": {"notes": ["Another cut of this face gives 1.78 J/m²."]}, "run_times": {"this_property": ["The learned potential PET-OMat, first guess at the structure, which DFT may not use (26 atoms): 8 s on 4 vCPUs (AMD EPYC).", "The learned potential PET-OMat, screening and relaxations of candidate slabs, 4 runs: from 56 s (at most 96 atoms, 1 face) to 3.3 min (at most 200 atoms, 6 faces) on 16 vCPUs, summing to 6.6 min.", "r²SCAN relaxation in a fixed cell, 5 runs (spin-polarised, cell with vacuum): from 83 s (52 atoms, 21 k-points, 6 steps) to 7.8 min (78 atoms, 16 k-points, 6 steps) on 16 vCPUs, summing to 18 min.", "r²SCAN single point, 8 runs (spin-polarised): from 64 s (26 atoms, 540 k-points) to 4.0 min (78 atoms, 36 k-points, cell with vacuum) on 16 vCPUs, summing to 17 min.", "Together these used 11 vCPU-hours.", "These runs were for 5 cuts of its faces together."]}}